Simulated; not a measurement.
{"formula": "RbLaCdSe3", "space_group": "Cmcm", "property": "orbital make-up of the electronic states", "method": {"name": "r²SCAN+rVV10, with Löwdin's projections of the states", "program": "our DFT code", "known_error": "In our tests on 61 crystals, our DFT code and VASP agreed within 0.05 eV on a centre and 1 point on a share nine times in ten, but another choice of orbitals often changes a share by 10 to 60% of itself, and typically moves a centre by 0.1 eV, or by 0.3 for an early metal's d and 0.7 for a metal's p."}, "notes": ["Our DFT code projects the states on free atoms' orbitals, made orthogonal by Löwdin's method, and our own script averages over energy, so counts and shares are approximate.", "A shell's centre is the mean energy of the middle 80% of its filled states, over all its element's atoms, and its marks are the means around their 10% and 90% points. Its count includes its share of the bonds, so a formally empty shell has one too.", "In our tests against measurement (in arXiv:1505.05245 and arXiv:2007.11150), r²SCAN put the d states of Zn and Cd 1.6 to 3.2 eV too high.", "Energies are from the valence-band top, and states are counted down to −12 eV, or −17 for Rb 4p, La 5d, Cd 4d and Se 4p. A shell may have gaps between its marks, so its centre is a mean and needn't be a level. Weight in a distant band can pull a mark far out, and the centre too.", "The shares of the highest filled and the lowest empty state are means over any states that are degenerate with them. Those within 0.3 eV can differ, since a flatter band nearby can outweigh that state.", "The d shell of La is wide enough to take in part of the neighbours' states, so its weight in the filled states can be too high.", "The f shell of La is empty in the free atom, so its count is mixed in from other states, and its weight in the filled states depends much on the projection.", "These states are calculated without spin–orbit coupling, which would split Rb 4p and Se 4p.", "The remaining notes are on the crystal's structure and ground state.", "The gap in r²SCAN+rVV10 is typically 20 to 30% too narrow, by our tests."], "caution": "Some of these results are doubtful; see the notes after them.", "values": {"filled_shells": {"Rb 4p": {"electrons_per_atom": 6.0, "centre_eV": -10.21, "lower_mark_eV": -10.3, "upper_mark_eV": -10.1}, "La 5d": {"electrons_per_atom": 1.8, "centre_eV": null, "lower_mark_eV": null, "upper_mark_eV": -0.9}, "La 4f": {"electrons_per_atom": 0.2, "centre_eV": -0.69, "lower_mark_eV": -3.3, "upper_mark_eV": -0.1}, "Cd 4d": {"electrons_per_atom": 10.0, "centre_eV": -7.87, "lower_mark_eV": -8.0, "upper_mark_eV": -7.7}, "Se 4p": {"electrons_per_atom": 4.9, "centre_eV": -1.3, "lower_mark_eV": -3.0, "upper_mark_eV": -0.3}}, "shares_within_0.3_eV_of_the_valence_band_top_percent": {"Se 4p": 91, "La 4f": 4, "La 5d": 1, "Cd 4d": 1, "the rest": 3}, "shares_within_0.3_eV_of_the_conduction_band_bottom_percent": {"Se 4p": 18, "La 5d": 10, "La 4f": 1, "the rest": 71}, "shares_of_the_highest_filled_state_percent": {"Se 4p": 91, "La 4f": 6, "Cd 4d": 1, "the rest": 2}, "shares_of_the_lowest_empty_state_percent": {"Se 4p": 15, "La 5d": 7, "the rest": 78}}, "structure": {"cell": {"a": 4.414, "b": 14.943, "c": 11.518}, "sites": [["Rb", "4c", 0, 0.2546, 0.25], ["La", "4a", 0, 0, 0], ["Cd", "4c", 0, 0.5381, 0.25], ["Se", "4c", 0, 0.9323, 0.25], ["Se", "8f", 0, 0.3694, 0.5583]], "relaxed_in": "r²SCAN+rVV10", "starting_structure": "a calculated one from the Alexandria database"}, "ground_state": {"method": "r²SCAN+rVV10", "program": "our DFT code", "energy_above_hull_meV_per_atom": 11, "magnetic_order": "none"}, "notes_on_the_results": {"notes": ["Part of La 5d lies far down, among the s bands, which pull its lower mark down to −10.7 eV, and can pull its centre too, which comes out at −2.56 eV, so neither is given as a value.", "The highest energy at which Rb 4p holds most of the states is −10.09 eV, and the next band begins 2.00 eV above that.", "The rest of the states lies in shells that aren't named, such as most elements' outer s, or in no orbital, as between the atoms. At the conduction-band bottom it is so large that the named shells are a poor description. Most metals' empty p shells aren't projected on, so their neighbours' counts and shares take in part of that weight."]}, "run_times": {"this_property": ["Our DFT code, r²SCAN+rVV10 single point with density of states (12 atoms, 108 k-points, 845-point k-mesh for the density of states): 78 s on 16 vCPUs (Intel Xeon)."]}}